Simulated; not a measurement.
{"material": "amorphous SiO₂/largely crystalline HfO₂ with an oxide layer of 75% Sc and 25% Gd", "family": "dipole layers between amorphous silica and largely crystalline hafnia", "design": {"dopant": "Sc", "codopant": "Gd", "share": 25}, "added_cations_1e14_per_cm2": {"Gd": 1.81, "Sc": 5.44}, "method": "Learned potentials made this structure. NEP89 quenched the two films, and PET-MAD relaxed them, and then, with every mass set to 25 u, melted the middle of the stack at 5000 K, held it at 3200 K for 4.5 ps, cooled it to 1400 K in 9 ps and then to 100 K, and relaxed it. r²SCAN in VASP at 420 eV (PAW, Γ point, dipole correction) then relaxed it for up to 12 steps, towards 0.12 eV/Å. Atoms tagged 0 stayed where the potentials put them, and those tagged 2 moved as one body. A threshold shift is the vacuum step of a blank, which is the same stack with a layer of HfO₂, less this stack's. The learned potential is poor for open 4f shells, so it melted Y in place of Gd, and only the DFT relaxation tells the two apart. There Gd is trivalent, with its 4f electrons held in the core, so their levels are left out of the gap. Our DFT code has no PAW file of Eu, Gd or Yb with 4f in the core, so VASP calculated these cells. The undoped ones are our DFT code's.", "check_against_measurements": "This method missed its check: for six elements, differences between mean shifts were 0.32 V off, where 0.25 was allowed and predicting no change gives 0.44. That supports a large change's direction, and not its size. The other quantities are unchecked. Measured with Gd alone, in other stacks: about −0.35 V from a cap of unknown dose, though +0.11 V without the gate's silicon overlayer (Caraveo-Frescas et al., Applied Physics Letters, 2012). Measured with Sc alone, in other stacks: −0.05 V for a whole film of its oxide, with fixed charge taken out (Adachi et al., ECS Transactions 11(4), 157, 2007).", "limits": "There is no silicon channel, gate metal or fixed charge, and the layer was put at the interface by hand. The potentials have no explicit long-range electrostatics. PET-MAD's energies favour large dipoles more than r²SCAN's do, so it probably exaggerates differences between layers. The slab's free faces can set its gap. The melt's height is fixed by an assumed volume for each oxide, which the added thickness mostly repeats.", "note": "This is one small glass. Its step scatters from glass to glass by 0.6 to 1.2 V, depending on the layer, so only the mean of many is a prediction. A state's shares are of its weight inside VASP's PAW spheres, and another division would give other shares.", "zero_of_the_shifts": "The blank only adds HfO₂ to HfO₂, which should shift nothing, yet its vacuum step lies 0.26 ± 0.05 V from that of the stack with no layer, for an unknown cause. So the zero of these shifts is unsure by about that much, and those from the blank were mostly more negative than the measured ones.", "threshold_shift_of_all_cells_V": {"mean": -0.302, "standard_error": 0.073, "cells": 128, "mean_from_the_stack_with_no_layer": -0.037}, "r2SCAN": {"vacuum_step_hafnia_less_silica_eV": -1.21, "slab_gap_eV": 4.462, "highest_filled_state_shares": {"O": 0.96, "Si": 0.01, "Hf": 0.0, "Sc": 0.02, "Gd": 0.0}, "lowest_empty_state_shares": {"O": 0.14, "Si": 0.0, "Hf": 0.83, "Sc": 0.03, "Gd": 0.0}, "threshold_shift_V": -1.175, "largest_force_left_eV_per_angstrom": 0.227, "dopants": {"Gd": {"effective_coordination_number": 4.7, "oxygen_bond_angstrom": 2.249, "share_of_its_oxygens_on_Si": 0.22, "share_of_its_oxygens_on_Hf": 0.67}, "Sc": {"effective_coordination_number": 4.24, "oxygen_bond_angstrom": 2.043, "share_of_its_oxygens_on_Si": 0.33, "share_of_its_oxygens_on_Hf": 0.52}}, "Si_O_Si_bridges": 43, "oxygens_on_one_Si": 10, "O_O_bonds": 0}, "structure_from_the_learned_potentials": {"cell_angstrom": [10.5, 10.5, 29.0], "elements": "O Si Si Si O O O Si O O O Si Si O Si O Si Si Si O Si O O Si O O O Si Si O O O O O Si O O Si O O Si O O O O Si O O Si O O O O Si O Si O O O Si Si O O Si O O O O O O O O Hf O O Hf O O O O Hf O O Hf Hf O Hf O O O Hf O Hf O O O O O Hf O Hf O O O Hf O O Hf O O Hf Hf O O Hf O O O O Hf Hf O O O O Hf O Hf O O Hf O O O Hf O O O Hf O Hf O O Hf O Sc O O O Sc O Gd O Sc O O O O Sc O O Gd Sc Sc", "tags": "11100011111001000110111001011001110001011000001100101011000001110010000121212211121221122211111221212111221211112122221122111122221211222222112111111111111111111111", "positions_angstrom": [[8.165, 4.407, 14.783], [8.569, 5.566, 13.689], [6.548, 7.108, 9.259], [1.159, 3.825, 6.055], [6.919, 7.622, 6.071], [6.469, 1.469, 6.292], [10.162, 3.995, 9.966], [9.396, 2.65, 10.519], [9.321, 0.026, 13.659], [7.829, 0.394, 11.407], [3.602, 9.733, 11.336], [8.874, 3.632, 6.38], [10.361, 4.846, 8.556], [7.237, 6.979, 18.095], [3.841, 4.795, 5.859], [1.033, 4.197, 7.642], [7.846, 0.888, 6.969], [7.234, 1.06, 10.03], [4.135, 0.216, 10.141], [4.77, 3.497, 5.46], [6.707, 4.97, 11.424], [9.913, 1.277, 9.831], [1.977, 0.185, 13.299], [8.081, 8.376, 6.954], [1.217, 0.791, 8.292], [5.868, 6.025, 12.298], [1.856, 8.238, 7.472], [6.481, 7.899, 14.388], [0.401, 0.052, 9.455], [8.982, 2.022, 6.674], [10.392, 9.069, 8.924], [8.118, 4.878, 12.239], [5.762, 7.916, 10.419], [5.721, 3.616, 11.591], [2.26, 1.358, 7.189], [3.602, 4.779, 7.458], [3.718, 9.927, 8.682], [8.523, 1.089, 12.719], [2.317, 4.683, 5.266], [7.785, 2.635, 10.164], [4.107, 3.299, 11.239], [7.567, 8.204, 8.514], [1.594, 2.268, 6.04], [10.159, 4.002, 5.429], [4.715, 6.122, 5.537], [6.066, 3.047, 6.343], [10.17, 5.918, 13.775], [5.706, 0.559, 9.992], [0.318, 7.854, 7.948], [0.245, 6.421, 8.722], [1.206, 10.286, 10.801], [8.157, 9.908, 6.413], [3.006, 3.799, 12.304], [4.162, 3.597, 8.4], [1.122, 2.153, 14.878], [5.192, 7.453, 11.885], [7.372, 3.883, 5.818], [3.384, 2.216, 8.001], [7.768, 0.681, 8.555], [3.17, 9.232, 7.306], [5.41, 7.195, 6.547], [3.938, 4.14, 9.867], [7.039, 5.695, 9.979], [2.079, 9.666, 12.023], [5.585, 6.609, 8.062], [2.811, 0.039, 6.412], [3.707, 1.725, 10.826], [9.612, 7.793, 6.827], [8.996, 4.578, 7.703], [4.389, 8.449, 6.615], [5.712, 3.369, 7.915], [7.438, 1.65, 13.825], [4.273, 0.006, 23.305], [5.322, 7.138, 15.192], [5.746, 0.007, 21.92], [3.354, 10.482, 19.511], [2.981, 8.764, 23.677], [8.266, 7.006, 21.726], [9.84, 3.356, 17.925], [7.173, 8.788, 20.062], [0.614, 1.724, 18.535], [8.269, 3.506, 21.727], [9.657, 1.791, 19.937], [4.273, 3.507, 23.308], [6.857, 5.26, 22.212], [4.816, 10.413, 18.072], [0.625, 5.241, 18.304], [5.74, 7.008, 21.918], [0.174, 1.756, 23.728], [0.174, 8.758, 23.73], [7.737, 0.459, 15.524], [9.632, 5.197, 19.719], [8.454, 3.498, 19.594], [2.13, 6.829, 17.807], [1.882, 5.33, 20.049], [3.02, 0.008, 21.719], [5.421, 8.756, 23.733], [1.901, 8.692, 19.887], [9.525, 3.506, 23.308], [7.052, 9.137, 15.262], [1.607, 5.261, 22.206], [1.903, 1.742, 20.117], [4.383, 1.992, 19.369], [6.951, 3.523, 18.19], [1.61, 1.759, 22.205], [0.489, 7.01, 21.915], [9.7, 8.722, 19.816], [6.86, 1.757, 22.213], [4.402, 5.13, 19.521], [7.13, 1.651, 20.016], [6.057, 1.538, 18.246], [8.589, 7.012, 19.587], [5.745, 3.508, 21.921], [7.138, 5.263, 20.084], [1.61, 8.759, 22.203], [0.494, 0.008, 21.914], [0.172, 5.258, 23.731], [5.419, 5.258, 23.734], [10.064, 7.046, 18.008], [3.152, 3.538, 19.675], [9.523, 7.008, 23.308], [8.271, 0.001, 21.727], [4.696, 7.09, 17.943], [1.982, 0.115, 18.068], [7.763, 6.933, 14.043], [8.573, 10.443, 19.635], [3.018, 3.509, 21.724], [9.528, 0.005, 23.307], [8.232, 5.26, 23.681], [8.234, 1.759, 23.682], [0.625, 8.829, 18.208], [2.978, 5.263, 23.677], [1.879, 3.46, 18.154], [4.406, 8.714, 19.862], [6.859, 8.757, 22.211], [3.014, 7.017, 21.722], [0.493, 3.51, 21.915], [2.982, 1.76, 23.676], [4.27, 7.009, 23.306], [5.422, 1.757, 23.734], [3.279, 7.033, 19.524], [5.037, 4.737, 16.539], [8.232, 8.757, 23.684], [5.992, 5.376, 18.274], [3.655, 7.034, 11.859], [0.551, 6.904, 15.427], [0.475, 5.151, 16.305], [0.569, 8.902, 16.039], [9.491, 1.2, 16.006], [0.452, 0.173, 14.854], [6.41, 1.763, 16.255], [5.97, 3.389, 14.896], [1.45, 8.261, 12.493], [3.867, 6.38, 16.17], [2.374, 6.52, 14.707], [10.032, 0.023, 18.2], [5.792, 8.464, 13.005], [4.29, 2.36, 14.347], [2.098, 6.436, 12.742], [9.489, 2.326, 12.139], [7.389, 10.457, 17.922], [9.964, 3.373, 15.623], [5.925, 8.725, 18.45], [2.62, 2.168, 13.563]]}, "structure_after_r2SCAN": {"cell_angstrom": [10.5, 10.5, 29.0], "elements": "O Si Si Si O O O Si O O O Si Si O Si O Si Si Si O Si O O Si O O O Si Si O O O O O Si O O Si O O Si O O O O Si O O Si O O O O Si O Si O O O Si Si O O Si O O O O O O O O Hf O O Hf O O O O Hf O O Hf Hf O Hf O O O Hf O Hf O O O O O Hf O Hf O O O Hf O O Hf O O Hf Hf O O Hf O O O O Hf Hf O O O O Hf O Hf O O Hf O O O Hf O O O Hf O Hf O O Hf O Sc O O O Sc O Gd O Sc O O O O Sc O O Gd Sc Sc", "tags": "11100011111001000110111001011001110001011000001100101011000001110010000121212211121221122211111221212111221211112122221122111122221211222222112111111111111111111111", "positions_angstrom": [[8.212, 4.326, 14.608], [8.677, 5.468, 13.533], [6.579, 7.089, 9.234], [1.159, 3.825, 6.055], [6.919, 7.622, 6.071], [6.469, 1.469, 6.292], [10.194, 3.975, 9.958], [9.431, 2.63, 10.515], [9.434, -0.168, 13.533], [7.895, 0.31, 11.335], [3.647, 9.63, 11.266], [8.874, 3.632, 6.38], [10.361, 4.846, 8.556], [7.448, 6.713, 17.751], [3.841, 4.795, 5.859], [1.033, 4.197, 7.642], [7.846, 0.888, 6.969], [7.244, 1.045, 10.028], [4.136, 0.202, 10.144], [4.77, 3.497, 5.46], [6.783, 4.933, 11.343], [9.927, 1.263, 9.81], [2.049, -0.136, 13.223], [8.081, 8.376, 6.954], [1.217, 0.791, 8.292], [6.044, 6.021, 12.257], [1.856, 8.238, 7.472], [6.661, 7.768, 14.295], [0.415, 0.038, 9.451], [8.982, 2.022, 6.674], [10.392, 9.069, 8.924], [8.234, 4.798, 12.076], [5.845, 7.921, 10.398], [5.758, 3.621, 11.609], [2.26, 1.358, 7.189], [3.602, 4.779, 7.458], [3.718, 9.927, 8.682], [8.654, 0.937, 12.641], [2.317, 4.683, 5.266], [7.807, 2.616, 10.204], [4.142, 3.291, 11.29], [7.567, 8.204, 8.514], [1.594, 2.268, 6.04], [10.159, 4.002, 5.429], [4.715, 6.122, 5.537], [6.066, 3.047, 6.343], [10.298, 5.671, 13.608], [5.692, 0.622, 10.015], [0.318, 7.854, 7.948], [0.245, 6.421, 8.722], [1.252, 10.25, 10.777], [8.157, 9.908, 6.413], [2.94, 3.884, 12.224], [4.162, 3.597, 8.4], [1.287, 1.944, 14.642], [5.331, 7.44, 11.869], [7.372, 3.883, 5.818], [3.384, 2.216, 8.001], [7.768, 0.681, 8.555], [3.17, 9.232, 7.306], [5.41, 7.195, 6.547], [3.993, 4.09, 9.884], [7.074, 5.657, 9.895], [2.109, 9.421, 11.893], [5.585, 6.609, 8.062], [2.811, 0.039, 6.412], [3.661, 1.694, 10.918], [9.612, 7.793, 6.827], [8.996, 4.578, 7.703], [4.389, 8.449, 6.615], [5.712, 3.369, 7.915], [7.603, 1.521, 13.743], [4.49, -0.235, 22.955], [5.521, 6.897, 14.996], [5.962, -0.234, 21.57], [3.544, 10.246, 19.179], [3.197, 8.522, 23.328], [8.482, 6.764, 21.376], [10.039, 3.185, 17.642], [7.382, 8.565, 19.7], [0.792, 1.5, 18.193], [8.486, 3.265, 21.377], [9.844, 1.574, 19.586], [4.49, 3.266, 22.958], [7.074, 5.018, 21.862], [5.032, 10.196, 17.786], [0.823, 4.986, 18.014], [5.957, 6.766, 21.568], [0.391, 1.515, 23.378], [0.39, 8.517, 23.381], [7.885, 0.282, 15.44], [9.823, 4.982, 19.416], [8.656, 3.281, 19.264], [2.334, 6.599, 17.521], [2.083, 5.079, 19.722], [3.237, -0.234, 21.37], [5.638, 8.514, 23.384], [2.11, 8.459, 19.58], [9.742, 3.265, 22.959], [7.172, 8.954, 15.271], [1.824, 5.02, 21.856], [2.083, 1.504, 19.772], [4.556, 1.758, 19.077], [7.146, 3.289, 17.877], [1.827, 1.517, 21.855], [0.706, 6.769, 21.566], [9.889, 8.463, 19.485], [7.077, 1.516, 21.864], [4.594, 4.875, 19.194], [7.332, 1.432, 19.714], [6.213, 1.346, 17.991], [8.78, 6.769, 19.238], [5.962, 3.266, 21.571], [7.332, 5.035, 19.745], [1.826, 8.518, 21.854], [0.711, -0.233, 21.565], [0.388, 5.017, 23.381], [5.635, 5.017, 23.384], [10.272, 6.791, 17.659], [3.336, 3.305, 19.343], [9.74, 6.766, 22.958], [8.488, -0.24, 21.378], [4.903, 6.839, 17.664], [2.183, -0.124, 17.736], [8.003, 6.906, 13.89], [8.784, 10.219, 19.316], [3.235, 3.268, 21.374], [9.745, -0.237, 22.957], [8.448, 5.018, 23.332], [8.451, 1.518, 23.333], [0.821, 8.585, 17.938], [3.195, 5.022, 23.327], [2.071, 3.217, 17.831], [4.6, 8.484, 19.521], [7.075, 8.516, 21.861], [3.23, 6.775, 21.372], [0.709, 3.268, 21.566], [3.198, 1.519, 23.327], [4.487, 6.768, 22.956], [5.638, 1.516, 23.384], [3.496, 6.797, 19.218], [5.147, 4.475, 16.282], [8.448, 8.515, 23.334], [6.181, 5.134, 17.948], [3.817, 6.979, 11.825], [0.708, 6.685, 15.229], [0.755, 4.886, 16.026], [0.73, 8.681, 15.822], [9.646, 1.052, 15.863], [0.608, -0.037, 14.734], [6.434, 1.538, 15.997], [6.074, 3.183, 14.581], [1.481, 7.979, 12.177], [4.001, 6.144, 15.918], [2.522, 6.344, 14.474], [10.253, -0.231, 17.934], [5.959, 8.453, 12.971], [4.425, 2.209, 13.716], [2.264, 6.148, 12.519], [9.598, 2.229, 12.119], [7.62, 10.344, 17.604], [10.093, 3.216, 15.307], [6.128, 8.487, 18.077], [2.655, 1.909, 13.21]]}, "run_times": ["melt and quench of 2 cells with the learned potential PET-MAD, 64 runs (164 atoms): 2,049 to 6,253 s each on 4 vCPUs (AMD EPYC, Intel Xeon).", "r²SCAN relaxation in VASP, 128 runs (164 atoms): 1,185 to 4,456 s each on 16 vCPUs (AMD EPYC, Intel Xeon).", "HSE06 single point in VASP, 4 runs (164 atoms): 1,251 to 1,996 s each on 16 vCPUs (AMD EPYC, Intel Xeon)."]}